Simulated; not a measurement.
{"formula": "ScZrTe4", "space_group": "P2/m", "property": "orbital make-up of the electronic states", "method": {"name": "r²SCAN+rVV10, with Löwdin's projections of the states", "program": "our DFT code", "known_error": "In our tests on 61 crystals, our DFT code and VASP agreed within 0.05 eV on a centre and 1 point on a share nine times in ten, but another choice of orbitals often changes a share by 10 to 60% of itself, and typically moves a centre by 0.1 eV, or by 0.3 for an early metal's d and 0.7 for a metal's p."}, "notes": ["Our DFT code projects the states on free atoms' orbitals, made orthogonal by Löwdin's method, and our own script averages over energy, so counts and shares are approximate.", "A shell's centre is the mean energy of the middle 80% of its filled states, over all its element's atoms, and its marks are the means around their 10% and 90% points. Its count includes its share of the bonds, so a formally empty shell has one too.", "Energies are from the Fermi level, and states are counted down to −17 eV. A shell may have gaps between its marks, so its centre is a mean and needn't be a level. Weight in a distant band can pull a mark far out, and the centre too.", "Densities of states are of both spins, and are converged to about 5%, except beside narrow peaks and in dips. Those at the Fermi level are averaged over about 0.1 eV, so beside a steep edge they take in its tail.", "The rest of the states lies in shells that aren't named, such as most elements' outer s, or in no orbital, as between the atoms. Most metals' empty p shells aren't projected on, so their neighbours' counts and shares take in part of that weight.", "The d shell of Sc is wide enough to take in part of the neighbours' states, so its weight in the filled states and at the Fermi level can be too high.", "These states are calculated without spin–orbit coupling, which would split Te 5p."], "values": {"filled_shells": {"Sc 3d": {"electrons_per_atom": 1.8, "centre_eV": -1.69, "lower_mark_eV": null, "upper_mark_eV": -0.6}, "Zr 4d": {"electrons_per_atom": 2.9, "centre_eV": null, "lower_mark_eV": null, "upper_mark_eV": -0.8}, "Te 5s": {"electrons_per_atom": 1.8, "centre_eV": -10.42, "lower_mark_eV": -11.1, "upper_mark_eV": -8.3}, "Te 5p": {"electrons_per_atom": 4.4, "centre_eV": -1.97, "lower_mark_eV": -3.6, "upper_mark_eV": -0.6}}, "states_at_the_fermi_level_per_eV_per_atom": 0.36, "mean_states_per_eV_per_atom_in_ranges_from_the_fermi_level": {"−1.5 to 0 eV": 0.98, "−0.3 to 0 eV": 0.45, "0 to 0.3 eV": 0.29, "0 to 1.5 eV": 0.24}, "shares_at_the_fermi_level_percent": {"Te 5p": 80, "Zr 4d": 10, "Sc 3d": 7, "Te 5s": 1, "the rest": 2}, "states_at_the_fermi_level_per_eV_per_atom_of_its_element": {"Sc 3d": 0.15, "Zr 4d": 0.2, "Te 5s": 0.006, "Te 5p": 0.43}}, "structure": {"cell": {"a": 6.651, "b": 3.987, "c": 6.912, "beta": 90.09}, "sites": [["Sc", "1a", 0, 0, 0], ["Zr", "1f", 0, 0.5, 0.5], ["Te", "2m", 0.2652, 0, 0.3342], ["Te", "2n", 0.2627, 0.5, 0.8325]], "relaxed_in": "r²SCAN+rVV10", "starting_structure": "a calculated one from the Alexandria database"}, "ground_state": {"method": "r²SCAN+rVV10", "program": "our DFT code", "energy_above_hull_meV_per_atom": 62, "magnetic_order": "none"}, "repeats": [{"of": "the analysis of the shells", "report": ["Where the record gives no value, any figure that this repeat has for it isn't a value either.", "Our own script projected VASP's r²SCAN+rVV10 states of our DFT code's structure on free atoms' orbitals, made orthogonal by Löwdin's method, so counts and shares are approximate.", "Filled states per atom, of the shells that this analysis covers, with their centre, and in brackets their mean energies around the 10% and the 90% mark: Sc 3d, 1.8 electrons at −1.69 eV (−6.50 to −0.62); Zr 4d, 2.9 electrons at −2.22 eV (−6.93 to −0.85); Te 5s, 1.8 electrons at −10.42 eV (−11.06 to −8.25); Te 5p, 4.4 electrons at −1.97 eV (−3.58 to −0.56).", "Energies are from the Fermi level, and states are counted down to −17 eV. A shell may have gaps between its marks, and a little weight in a distant band can pull either one far out. The d shell of Sc is wide enough to take in part of its neighbours' states, so its count can be too high."]}, {"of": "the analysis of the Fermi level", "report": ["Where the record gives no value, any figure that this repeat has for it isn't a value either.", "Our own script projected VASP's r²SCAN+rVV10 states of our DFT code's structure on free atoms' orbitals, made orthogonal by Löwdin's method, so counts and shares are approximate.", "States at the Fermi level, per eV and per atom of each element: Sc 3d 0.152, Zr 4d 0.203, Te 5s 0.006 and Te 5p 0.421. So the states there are 7% Sc 3d, 10% Zr 4d, 1% Te 5s, 80% Te 5p and 2% in other orbitals. The d shell of Sc is wide enough to take in part of its neighbours' states, so its share can be too high.", "All the states, of both spins, per eV and atom: 0.351 at the Fermi level. Below it they average 0.442 over 0.3 eV and 0.974 over 1.5 eV, and above it 0.289 and 0.240.", "Within 1.5 eV of the Fermi level, and averaged over about 0.1 eV, that density is highest (1.43) at −1.15 eV, and stays above half of that from −2.33 to −0.38 eV, which reaches beyond those 1.5 eV. It is lowest (0.055) at +0.85 eV."]}], "notes_on_the_results": {"notes": ["Part of Zr 4d lies far down, among the s bands, which pull its lower mark down to −7.0 eV, and can pull its centre too, which comes out at −2.21 eV, so neither is given as a value.", "Part of Sc 3d lies far down, among the s bands, which pull its lower mark down to −6.5 eV, so that isn't given as a value.", "Within 1.5 eV of the Fermi level the density of states, per eV and atom and averaged over about 0.1 eV, is highest (1.43) at −1.15 eV. It stays above half of that from −2.33 to −0.38 eV, which reaches beyond those 1.5 eV. Within 1.5 eV of the Fermi level it is lowest (0.054) at +0.85 eV."]}, "run_times": {"this_property": ["Our DFT code, r²SCAN+rVV10 single point with density of states (6 atoms, 270 k-points, 1,700-point k-mesh for the density of states): 28 s on 16 vCPUs (AMD EPYC)."]}}